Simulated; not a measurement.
{"formula": "PdCrSnO6", "space_group": "P4_2nm", "property": "band gap and magnetic moments under pressure", "method": {"name": "r²SCAN, from cells of slightly less and more volume with the shape and atoms relaxed, at 0 K", "program": "dft", "known_error": "In our tests of r²SCAN on nine mostly stiff crystals without moments, the gap's dE/d ln V was on average 1.0 eV from the measured one and its dE/dP 7 meV per GPa, though a soft crystal's error per GPa can be many times that, and those tests say nothing of a magnet's slopes."}, "notes": ["The slopes leave out spin–orbit coupling, which can change them.", "The remaining notes are on the crystal's structure and ground state.", "r²SCAN can choose the wrong magnetic order, or give one to a crystal that really has none."], "caution": "Some of these results are doubtful; see the notes after them.", "structure": {"cell": {"a": 4.562, "c": 9.26}, "sites": [["Pd", "2a", 0, 0, 0], ["Cr", "2a", 0, 0, 0.3348], ["Sn", "2a", 0, 0, 0.6662], ["O", "4c", 0.185, 0.185, 0.1728], ["O", "4c", 0.1931, 0.1931, 0.4927], ["O", "4c", 0.2049, 0.2049, 0.8359]], "relaxed_in": "r²SCAN", "starting_structure": "a calculated one from the Alexandria database"}, "values": {"gap_slope_with_pressure_meV_per_GPa": 4.9, "gap_slope_with_log_volume_eV": -1.11, "least_direct_gap_slope_with_log_volume_eV": -0.86, "log_moment_slope_with_log_volume": 0.5, "hydrostatic_bulk_modulus_GPa": 227}, "ground_state": {"method": "r²SCAN", "program": "dft", "energy_above_hull_meV_per_atom": 69, "band_gap_eV": 0.56, "band_gap_with_spin_orbit_eV": 0.55, "magnetic_order": "antiferromagnetic"}, "notes_on_the_results": {"notes": ["With 2% less and more volume (steps of 0.02 in ln V), and the shape and atoms relaxed, in the same magnetic order, the pressure changes by +4.76 and −4.31 GPa, which is a bulk modulus of 227 GPa. Each 1% of volume changes a by 0.40% and c by 0.21%.", "The r²SCAN gap changes by +21 meV when squeezed and by −23 meV when stretched, so dE/d ln V is −1.11 eV and dE/dP is 4.9 meV per GPa.", "The least direct gap changes by +16 meV when squeezed and by −18 meV when stretched, so its dE/d ln V is −0.86 eV and its dE/dP is 3.8 meV per GPa.", "The integral of the spin density's size, which is 0.26 μB per atom, changes by −0.97% when squeezed and by +1.02% when stretched, so d ln m/d ln V is 0.50.", "A slope of under 1 eV in the volume is within the method's error, so even its sign is unsure.", "The remaining notes are on the crystal's structure and ground state.", "Without a U, the gap in r²SCAN of a compound with moments on an open d shell can be several times too narrow."]}, "run_times": {"this_property": ["r²SCAN relaxation in a fixed cell, 5 runs (36 atoms, 100 k-points, spin-polarised): from 41 s (3 steps) to 81 s (5 steps) on 16 vCPUs (AMD EPYC), summing to 4.8 min.", "r²SCAN single point with band energies, 3 runs (36 atoms, 100 k-points, bands at 33 k-points, spin-polarised): 42 to 70 s each on 16 vCPUs (AMD EPYC), summing to 2.8 min.", "Together these used 2.0 vCPU-hours."]}}